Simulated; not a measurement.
{"material": "amorphous Si₀.₉Zr₀.₁O₂ on monolayer WS₂", "family": "amorphous insulators on monolayer channels", "design": {"channel": "WS2", "host": "Si", "guest": "Zr", "share": 0.1, "nitrogen": 0}, "what": "one periodic stack of amorphous Si₀.₉Zr₀.₁O₂ and monolayer WS₂, with two interfaces", "formula": "W12Zr4H8O86S24Si37", "method": "A stack is periodic, with one perfect trigonal prismatic sheet of 12 formula units between the two faces of a film of the insulator. The film was melted and quenched alone by the learned potential PET-MAD, with every mass set to 25 u, and four hydrogens on each face, which extra anions balance (two H₂O in an oxide). Restraints kept it within 21 Å, the anions apart, and each hydrogen on an anion near its face. That potential, with D3's dispersion, laid the sheet on the film and set the stack's height. Then r²SCAN+rVV10 relaxed its atoms for up to about eight steps at Γ, and r²SCAN at one other k-point lined up the sheet and the film's middle by the potentials at their atoms. The insulator's edges are medians over 6 cells of the glass alone, which PET-MAD quenched and r²SCAN relaxed. They are from PBE0 with 1/ε∞ of exact exchange, in one snapshot of PET-MAD's zero-point and 300 K vibrations. The sheet is cut from the 2H crystal, as r²SCAN+rVV10 relaxes that. Its edges are the free sheet's in HSE06, each moved as spin–orbit coupling moves r²SCAN's. The code is our DFT code, but for the crystal, the spin–orbit shifts and the glass's ε∞, which are VASP's.", "check_against_measurements": {"summary": "This method failed its check, against 20 barriers for holes by photoemission on MoS₂ and WS₂ of one or more layers. A change of insulator was 1.31 eV off (root mean square), where 0.5 was allowed and predicting no change gives 1.28. The values were 1.0 eV off, and the worst, one each of TiO₂ and ZnO, 2.5 eV. Three changes of channel on silica were 0.95 eV off, against 0.57. Six conduction edges by internal photoemission were from 0.4 eV too low to 1.4 eV too high. These figures are from before hydrogen was tethered to the anions in the melt. The channel's gap, which the barrier for electrons subtracts, is unchecked, as are the density, the permittivity and the bonds.", "properties": {}}, "caveats": ["The barriers rest on the dipoles of the film's faces, which the potential and the assumed amount of hydrogen set, and the standard errors leave that out. The potential feels no long-range field, and nothing keeps a film unpolarised. So a stack's barriers are for the film's middle, between faces whose own can differ by 2 eV. An insulator that is grown on a sheet may meet it quite differently, and its screening of the sheet's gap isn't included.", "A stack has a gap if r²SCAN gives it over 0.3 eV at its one k-point. The others are averaged in, and the mean is unsound if they are the majority.", "By our own rule, a cell is partly crystallised if its cations' strongest Bragg peak is over half a perfect crystal's. Glassy ones have 0.15 to 0.4 of it, and some lie between.", "The hybrid's gaps of these glasses can miss those of real films by about 2 eV either way. Silica's is 9.9 eV against a measured 8.9 (Afanas'ev and Stesmans, 2000).", "The quick quench leaves defects in some films, such as molecules of water, or silicon with under four anions."], "against_photoemission": "This very pair wasn't compared. In the check's SiO₂ on monolayer WS₂, the barrier for holes is 0.97 eV above one group's measured value. In the check's SiO₂ on multilayer WS₂, the insulator's conduction edge over the channel's valence edge is 0.59 eV above one group's measured value, and the barrier for holes is 0.85 eV above one group's measured value. This design may miss by another amount.", "this_stack": {"electron_barrier_ev": 2.66, "hole_barrier_ev": 4.639, "r2scan_gap_at_one_k_point_ev": 2.402}, "mean_of_all_stacks": {"electron_barrier_ev": 2.799, "hole_barrier_ev": 4.501, "percent_with_a_gap": 100.0}, "partly_crystallised": false, "strongest_bragg_peak_of_the_cations": 0.223, "closest_pair_across_without_hydrogen": {"atoms": "S–O", "angstrom": 2.91}, "hydrogens_on_no_anion": 0, "oxygens_with_two_or_more_hydrogens": 1, "silicons_with_under_four_anions": 0, "quench_ps": 13.8, "structure_from_learned_potential": {"lattice_angstrom": [[10.97, 0.0, 0.0], [-5.485, 9.5, 0.0], [0.0, 0.0, 26.832]], "sites_fractional": [["W", 0.193, 0.6887, 0.0463], ["S", 0.8592, 0.3546, 0.9891], ["S", 0.8593, 0.3549, 0.1054], ["W", 0.3599, 0.0215, 0.0465], ["S", 0.0247, 0.6879, 0.9886], ["S", 0.0267, 0.6883, 0.1051], ["W", 0.1922, 0.1879, 0.0469], ["S", 0.8594, 0.8552, 0.9896], ["S", 0.8591, 0.8547, 0.1051], ["W", 0.3597, 0.522, 0.0462], ["S", 0.0256, 0.1881, 0.9889], ["S", 0.0265, 0.189, 0.1053], ["W", 0.5257, 0.8544, 0.0465], ["S", 0.1919, 0.5209, 0.9881], ["S", 0.1941, 0.5231, 0.104], ["W", 0.5263, 0.3548, 0.0467], ["S", 0.1922, 0.0212, 0.9887], ["S", 0.1936, 0.0221, 0.1051], ["W", 0.6922, 0.6873, 0.0473], ["S", 0.3586, 0.3539, 0.9887], ["S", 0.3595, 0.3561, 0.1042], ["W", 0.8586, 0.0217, 0.0472], ["S", 0.5273, 0.6877, 0.9884], ["S", 0.5251, 0.6878, 0.1049], ["W", 0.6923, 0.1877, 0.047], ["S", 0.3593, 0.8548, 0.988], ["S", 0.359, 0.855, 0.1045], ["W", 0.859, 0.521, 0.0472], ["S", 0.5265, 0.1888, 0.9883], ["S", 0.5255, 0.1881, 0.1049], ["W", 0.0262, 0.8547, 0.0471], ["S", 0.6934, 0.5215, 0.9893], ["S", 0.6923, 0.521, 0.1054], ["W", 0.0256, 0.3547, 0.047], ["S", 0.6928, 0.0215, 0.9885], ["S", 0.6913, 0.0207, 0.1052], ["Si", 0.3915, 0.9533, 0.7972], ["Zr", 0.7857, 0.0753, 0.5017], ["O", 0.9065, 0.8869, 0.7948], ["Si", 0.1763, 0.637, 0.6597], ["O", 0.5192, 0.3842, 0.7873], ["O", 0.1941, 0.0921, 0.2574], ["Si", 0.3221, 0.5956, 0.8419], ["Si", 0.0932, 0.3631, 0.7089], ["O", 0.9967, 0.8412, 0.3137], ["O", 0.8765, 0.492, 0.4375], ["Si", 0.2176, 0.425, 0.6128], ["O", 0.7866, 0.0489, 0.795], ["Si", 0.2344, 0.0397, 0.4956], ["O", 0.9202, 0.9418, 0.4044], ["O", 0.4341, 0.8945, 0.2967], ["O", 0.8704, 0.7518, 0.6611], ["Si", 0.3112, 0.353, 0.5208], ["O", 0.8268, 0.2541, 0.3912], ["O", 0.1808, 0.0261, 0.4383], ["O", 0.0854, 0.2051, 0.4312], ["O", 0.6569, 0.0105, 0.4393], ["O", 0.615, 0.5293, 0.2246], ["Zr", 0.7117, 0.3979, 0.7602], ["O", 0.1928, 0.3468, 0.5595], ["O", 0.2806, 0.5568, 0.2916], ["O", 0.0157, 0.2509, 0.8211], ["O", 0.1304, 0.5259, 0.7057], ["O", 0.3989, 0.0455, 0.6579], ["Si", 0.6528, 0.8683, 0.6713], ["O", 0.5901, 0.9667, 0.6528], ["O", 0.3226, 0.7281, 0.217], ["O", 0.7762, 0.6449, 0.3905], ["O", 0.6365, 0.7742, 0.7882], ["O", 0.3783, 0.4817, 0.6313], ["O", 0.2998, 0.4269, 0.4703], ["O", 0.8342, 0.5146, 0.7066], ["Si", 0.0985, 0.1251, 0.2943], ["O", 0.3627, 0.0064, 0.5018], ["O", 0.2779, 0.4189, 0.3741], ["O", 0.2644, 0.4284, 0.8458], ["Zr", 0.7409, 0.8031, 0.3714], ["O", 0.4706, 0.6618, 0.8697], ["O", 0.1041, 0.4738, 0.2126], ["O", 0.1903, 0.5573, 0.6106], ["O", 0.4591, 0.2918, 0.6273], ["Zr", 0.5982, 0.582, 0.8467], ["O", 0.4592, 0.1674, 0.2901], ["O", 0.7342, 0.7606, 0.2965], ["Si", 0.114, 0.8062, 0.3342], ["Si", 0.0798, 0.0663, 0.4064], ["O", 0.0008, 0.7592, 0.7417], ["O", 0.043, 0.7071, 0.3827], ["Si", 0.4523, 0.2038, 0.6766], ["O", 0.5067, 0.9182, 0.7729], ["O", 0.0852, 0.4412, 0.4247], ["O", 0.4099, 0.2721, 0.2093], ["O", 0.8685, 0.9501, 0.5078], ["O", 0.5243, 0.7427, 0.7032], ["Si", 0.5118, 0.8383, 0.4361], ["Si", 0.917, 0.3702, 0.4347], ["O", 0.2418, 0.8231, 0.7765], ["Si", 0.8796, 0.2165, 0.7862], ["O", 0.3372, 0.9065, 0.856], ["Si", 0.4266, 0.9214, 0.6411], ["Si", 0.7871, 0.9147, 0.7717], ["Si", 0.1901, 0.7696, 0.8341], ["O", 0.5795, 0.7458, 0.4202], ["O", 0.6486, 0.556, 0.6191], ["O", 0.4071, 0.4059, 0.292], ["Si", 0.4511, 0.9418, 0.5287], ["O", 0.8349, 0.4776, 0.8887], ["O", 0.3589, 0.6369, 0.7827], ["Si", 0.9332, 0.8432, 0.5152], ["O", 0.8823, 0.2746, 0.4853], ["O", 0.9356, 0.2577, 0.7289], ["O", 0.6198, 0.0489, 0.5379], ["O", 0.2892, 0.1994, 0.5119], ["Si", 0.3817, 0.2283, 0.7759], ["O", 0.783, 0.9337, 0.7113], ["Si", 0.8894, 0.8508, 0.2736], ["Si", 0.3128, 0.8405, 0.2542], ["O", 0.7757, 0.6026, 0.7978], ["Si", 0.4169, 0.9481, 0.3512], ["Si", 0.928, 0.7494, 0.7948], ["O", 0.1611, 0.7548, 0.2837], ["O", 0.4072, 0.8385, 0.3946], ["O", 0.6971, 0.8176, 0.6214], ["O", 0.0996, 0.9373, 0.5297], ["O", 0.5585, 0.0947, 0.3665], ["O", 0.1112, 0.3142, 0.6539], ["O", 0.1964, 0.6317, 0.8543], ["O", 0.3862, 0.8824, 0.5828], ["Si", 0.7679, 0.7188, 0.6143], ["O", 0.3587, 0.4958, 0.2078], ["Si", 0.4971, 0.7672, 0.7605], ["O", 0.9279, 0.7413, 0.4704], ["Si", 0.1771, 0.3043, 0.8062], ["O", 0.132, 0.2868, 0.2906], ["O", 0.321, 0.7803, 0.6713], ["O", 0.4306, 0.114, 0.7908], ["Si", 0.9042, 0.6473, 0.42], ["Si", 0.3522, 0.1293, 0.2437], ["O", 0.1418, 0.1119, 0.3507], ["O", 0.2646, 0.9397, 0.3523], ["O", 0.8471, 0.7453, 0.562], ["O", 0.7287, 0.9864, 0.3516], ["Si", 0.2666, 0.5636, 0.2309], ["O", 0.7617, 0.7089, 0.8853], ["O", 0.4471, 0.8201, 0.4916], ["Si", 0.2752, 0.4184, 0.3146], ["O", 0.3335, 0.9797, 0.2227], ["O", 0.3409, 0.2049, 0.7171], ["O", 0.2002, 0.3565, 0.7489], ["O", 0.8976, 0.7956, 0.2186], ["O", 0.9399, 0.0191, 0.2762], ["Si", 0.4896, 0.4425, 0.6065], ["O", 0.7969, 0.2995, 0.7979], ["O", 0.5217, 0.4225, 0.8915], ["O", 0.2455, 0.2021, 0.8091], ["O", 0.4648, 0.4413, 0.5466], ["Si", 0.4493, 0.4274, 0.232], ["Si", 0.1876, 0.3747, 0.4251], ["O", 0.5975, 0.2653, 0.707], ["Si", 0.9405, 0.674, 0.6903], ["Si", 0.7024, 0.0948, 0.3812], ["O", 0.0347, 0.7529, 0.8392], ["O", 0.0571, 0.6796, 0.6524], ["H", 0.0539, 0.3792, 0.2254], ["H", 0.4829, 0.2503, 0.3093], ["H", 0.6588, 0.6118, 0.246], ["H", 0.9891, 0.8341, 0.2036], ["H", 0.9073, 0.464, 0.8741], ["H", 0.7771, 0.7722, 0.9126], ["H", 0.4352, 0.3344, 0.8893], ["H", 0.875, 0.5783, 0.8904]]}, "structure_after_r2scan": {"lattice_angstrom": [[10.97, 0.0, 0.0], [-5.485, 9.5, 0.0], [0.0, 0.0, 26.832]], "sites_fractional": [["W", 0.2329, 0.7186, 0.0459], ["S", 0.8993, 0.3848, 0.9877], ["S", 0.899, 0.3845, 0.1046], ["W", 0.3994, 0.0515, 0.0462], ["S", 0.0657, 0.7181, 0.9875], ["S", 0.0663, 0.718, 0.1048], ["W", 0.2312, 0.217, 0.0469], ["S", 0.8992, 0.8854, 0.9886], ["S", 0.8998, 0.8852, 0.1048], ["W", 0.3997, 0.5522, 0.0462], ["S", 0.0659, 0.2179, 0.988], ["S", 0.0654, 0.2188, 0.1054], ["W", 0.566, 0.8846, 0.0463], ["S", 0.2329, 0.5516, 0.9874], ["S", 0.2333, 0.5526, 0.104], ["W", 0.5662, 0.3845, 0.0463], ["S", 0.2325, 0.0517, 0.9879], ["S", 0.2324, 0.0505, 0.105], ["W", 0.7323, 0.7175, 0.0468], ["S", 0.3968, 0.383, 0.9889], ["S", 0.3998, 0.3854, 0.1042], ["W", 0.8991, 0.0524, 0.0466], ["S", 0.5668, 0.7182, 0.9879], ["S", 0.5657, 0.718, 0.1052], ["W", 0.7321, 0.2179, 0.0461], ["S", 0.3999, 0.8852, 0.9875], ["S", 0.3994, 0.8848, 0.1046], ["W", 0.8994, 0.5516, 0.0463], ["S", 0.5655, 0.2182, 0.9875], ["S", 0.566, 0.2179, 0.1049], ["W", 0.0664, 0.8846, 0.0463], ["S", 0.7325, 0.5512, 0.9881], ["S", 0.733, 0.5509, 0.105], ["W", 0.0662, 0.385, 0.0462], ["S", 0.7325, 0.0513, 0.9877], ["S", 0.7319, 0.0516, 0.1049], ["Si", 0.3862, 0.9531, 0.7954], ["Zr", 0.7748, 0.0633, 0.5033], ["O", 0.9063, 0.8973, 0.7952], ["Si", 0.1764, 0.6405, 0.6609], ["O", 0.5181, 0.3872, 0.7905], ["O", 0.1694, 0.0674, 0.256], ["Si", 0.3143, 0.594, 0.8426], ["Si", 0.0904, 0.3644, 0.7095], ["O", 0.976, 0.819, 0.3123], ["O", 0.8607, 0.4759, 0.4392], ["Si", 0.2139, 0.427, 0.6129], ["O", 0.7754, 0.0446, 0.7921], ["Si", 0.2227, 0.0333, 0.4954], ["O", 0.908, 0.9252, 0.4052], ["O", 0.4154, 0.8751, 0.2988], ["O", 0.8499, 0.7261, 0.6636], ["Si", 0.2956, 0.3465, 0.5197], ["O", 0.8062, 0.2383, 0.3921], ["O", 0.1713, 0.0168, 0.4378], ["O", 0.0709, 0.191, 0.4297], ["O", 0.638, 0.9993, 0.4423], ["O", 0.6007, 0.4925, 0.2208], ["Zr", 0.7156, 0.4062, 0.7668], ["O", 0.1837, 0.3497, 0.5593], ["O", 0.2641, 0.5383, 0.2901], ["O", 0.0066, 0.2418, 0.8201], ["O", 0.1324, 0.5286, 0.7063], ["O", 0.4118, 0.0526, 0.6667], ["Si", 0.6456, 0.8573, 0.671], ["O", 0.5885, 0.96, 0.6519], ["O", 0.3123, 0.715, 0.2175], ["O", 0.7556, 0.6267, 0.3941], ["O", 0.6306, 0.7733, 0.7883], ["O", 0.3746, 0.4779, 0.6297], ["O", 0.2831, 0.4171, 0.4686], ["O", 0.8577, 0.5167, 0.7164], ["Si", 0.0787, 0.1047, 0.2936], ["O", 0.3581, 0.0113, 0.5025], ["O", 0.2632, 0.402, 0.3722], ["O", 0.2514, 0.4264, 0.8469], ["Zr", 0.7205, 0.7862, 0.377], ["O", 0.463, 0.6604, 0.8702], ["O", 0.0968, 0.4612, 0.2087], ["O", 0.1922, 0.5629, 0.6115], ["O", 0.4477, 0.2812, 0.6263], ["Zr", 0.6017, 0.5952, 0.848], ["O", 0.4328, 0.1486, 0.2915], ["O", 0.7097, 0.746, 0.3034], ["Si", 0.0933, 0.7852, 0.3335], ["Si", 0.0668, 0.0517, 0.4056], ["O", 0.0025, 0.7763, 0.7408], ["O", 0.0216, 0.6869, 0.3823], ["Si", 0.4557, 0.2134, 0.6793], ["O", 0.4999, 0.9155, 0.7713], ["O", 0.0684, 0.4257, 0.4218], ["O", 0.3851, 0.249, 0.2087], ["O", 0.8564, 0.9354, 0.5074], ["O", 0.5167, 0.7349, 0.7035], ["Si", 0.4931, 0.8273, 0.4403], ["Si", 0.9018, 0.3551, 0.4345], ["O", 0.2366, 0.8204, 0.7753], ["Si", 0.8722, 0.2115, 0.7851], ["O", 0.3325, 0.9095, 0.8543], ["Si", 0.4269, 0.9263, 0.6441], ["Si", 0.7811, 0.9125, 0.7707], ["Si", 0.1855, 0.7713, 0.8334], ["O", 0.5612, 0.7334, 0.4274], ["O", 0.6399, 0.5408, 0.6147], ["O", 0.3922, 0.3888, 0.2903], ["Si", 0.4414, 0.9435, 0.531], ["O", 0.8231, 0.4758, 0.8613], ["O", 0.3529, 0.6338, 0.7833], ["Si", 0.9238, 0.8308, 0.5156], ["O", 0.8719, 0.2603, 0.4851], ["O", 0.932, 0.2593, 0.7285], ["O", 0.6115, 0.0441, 0.5389], ["O", 0.2633, 0.1891, 0.5121], ["Si", 0.3813, 0.2335, 0.7773], ["O", 0.7775, 0.9242, 0.71], ["Si", 0.8603, 0.8299, 0.2771], ["Si", 0.2967, 0.8225, 0.2551], ["O", 0.7722, 0.618, 0.795], ["Si", 0.3963, 0.9293, 0.3529], ["Si", 0.9279, 0.7605, 0.794], ["O", 0.1438, 0.7341, 0.2839], ["O", 0.389, 0.8235, 0.3977], ["O", 0.6869, 0.802, 0.6216], ["O", 0.0906, 0.9248, 0.529], ["O", 0.5371, 0.077, 0.3679], ["O", 0.1076, 0.3165, 0.654], ["O", 0.1912, 0.6343, 0.854], ["O", 0.3782, 0.8959, 0.5861], ["Si", 0.7585, 0.7037, 0.6147], ["O", 0.354, 0.4873, 0.2071], ["Si", 0.4899, 0.7638, 0.7605], ["O", 0.9157, 0.7266, 0.4713], ["Si", 0.1704, 0.3017, 0.807], ["O", 0.1155, 0.2675, 0.2894], ["O", 0.3204, 0.7834, 0.673], ["O", 0.4271, 0.1142, 0.7886], ["Si", 0.8872, 0.6305, 0.4212], ["Si", 0.3296, 0.1085, 0.2437], ["O", 0.126, 0.0932, 0.3496], ["O", 0.2429, 0.9181, 0.3529], ["O", 0.8455, 0.738, 0.5641], ["O", 0.7091, 0.9689, 0.3558], ["Si", 0.2567, 0.5499, 0.2292], ["O", 0.7685, 0.7282, 0.8834], ["O", 0.4284, 0.8147, 0.4957], ["Si", 0.2593, 0.3998, 0.3125], ["O", 0.3166, 0.9608, 0.2241], ["O", 0.3416, 0.2148, 0.7182], ["O", 0.1953, 0.356, 0.7498], ["O", 0.8471, 0.7657, 0.2217], ["O", 0.9175, 0.9996, 0.278], ["Si", 0.4791, 0.4309, 0.6041], ["O", 0.7812, 0.2836, 0.798], ["O", 0.5356, 0.4377, 0.8923], ["O", 0.2431, 0.2035, 0.81], ["O", 0.4509, 0.4286, 0.5444], ["Si", 0.4347, 0.4077, 0.2302], ["Si", 0.172, 0.3604, 0.4229], ["O", 0.6036, 0.2929, 0.7081], ["Si", 0.9413, 0.6723, 0.6934], ["Si", 0.6811, 0.0786, 0.3836], ["O", 0.0327, 0.7605, 0.8383], ["O", 0.0572, 0.6833, 0.6538], ["H", 0.0414, 0.3663, 0.2207], ["H", 0.4565, 0.2334, 0.3096], ["H", 0.6589, 0.5904, 0.2293], ["H", 0.9292, 0.8004, 0.201], ["H", 0.8476, 0.4183, 0.8813], ["H", 0.8023, 0.7845, 0.9132], ["H", 0.4492, 0.3521, 0.8989], ["H", 0.8593, 0.564, 0.8788]]}, "definitions": "The barrier for holes is the channel's valence edge less the insulator's, and that for electrons is the insulator's conduction edge less the channel's. By our own rule, the glass's valence edge passes over one filled level for every 20 anions, which in oxides usually puts it 0.2 to 0.7 eV under the highest, and with nitrogen can put it further. Its conduction edge passes over up to as many empty levels that are spread over fewer than ten atoms.", "run_times": ["r²SCAN and HSE06 on the channel in our DFT code, 2 runs (3 to 12 atoms): 22 to 28 s each on 16 vCPUs (AMD EPYC, Intel Xeon).", "melt, quench and vibrations of the glass with PET-MAD, 6 runs (114 atoms): 2,374 to 2,482 s each on 4 vCPUs (AMD EPYC).", "r²SCAN relaxation of the glass in our DFT code, 6 runs (114 atoms): 124 to 277 s each on 16 vCPUs (AMD EPYC, Intel Xeon).", "levels of the glass in our DFT code, once with HSE06 and twice with dielectric-dependent PBE0, 6 runs (114 atoms): 188 to 464 s each on 16 vCPUs (AMD EPYC, Intel Xeon).", "melt and quench of the film with PET-MAD, 16 runs (135 atoms): 1,825 to 2,632 s each on 4 vCPUs (AMD EPYC).", "relaxation of the sheet on the film with PET-MAD and D3, 16 runs (171 atoms): 343 to 940 s each on 4 vCPUs (AMD EPYC).", "r²SCAN+rVV10 relaxation of the stack in our DFT code, 16 runs (171 atoms): 66 to 147 s each on 16 vCPUs (AMD EPYC, Intel Xeon)."]}